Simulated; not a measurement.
{"formula": "LaCu5Ag", "space_group": "Pnma", "property": "Bader charges", "method": {"name": "r²SCAN, with Bader's analysis of the density", "program": "our DFT code", "known_error": "In our tests on over 100 crystals, our DFT code's and VASP's mean charges of an element differed by 0.01 e in the median, and by about 0.3 e at most, in perchlorates, where our DFT code's match a calculation with all the electrons."}, "notes": ["Sites are numbered by element in the order of the structure's list, and are given only where an element's atoms differ by 0.05 e or more.", "A Bader charge is not an oxidation state: in a salt it's usually smaller, and in an alloy it also counts how the atoms share the space.", "Our own script averages the atoms' charges, and gives any maximum of the density on a bond between two like atoms of a non-metal or metalloid to those atoms.", "Electrons between the atoms, as in an electride, count as an atom's unless the density has a maximum there."], "values": {"mean_charges_e": {"La": 1.49, "Cu": -0.22, "Ag": -0.37}, "charges_of_unlike_sites_e": {"Cu1": -0.28, "Cu2": -0.18, "Cu3": -0.3, "Cu4": -0.18}, "mean_basin_volumes_Å3": {"La": 20.3, "Cu": 14.0, "Ag": 19.4}}, "structure": {"cell": {"a": 8.328, "b": 5.051, "c": 10.42}, "sites": [["La", "4c", 0.2409, 0.25, 0.064], ["Cu", "4c", 0.0844, 0.25, 0.5149], ["Cu", "4c", 0.1843, 0.25, 0.7445], ["Cu", "4c", 0.4474, 0.25, 0.6111], ["Cu", "8d", 0.0666, -0.0004, 0.3133], ["Ag", "4c", 0.3585, 0.25, 0.3633]], "relaxed_in": "r²SCAN", "starting_structure": "a calculated one from the Alexandria database"}, "ground_state": {"method": "r²SCAN", "program": "our DFT code", "energy_above_hull_meV_per_atom": 0, "magnetic_order": "none"}, "run_times": {"this_property": ["Our DFT code, r²SCAN single point with Bader charges (28 atoms, 200 k-points): 1.7 min on 16 vCPUs (Intel Xeon)."]}}